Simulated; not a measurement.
{"property": "capture of carriers at a defect's level", "host": "zinc-blende GaAs", "formula": "GaAs", "space_group": "F-43m", "defect": "Cu on a site of Ga next to Se on a site of As", "symbol": "Cu_Ga–Se_As", "level": "(0/-1)", "series": ["Capture at the levels of Cu_Ga–Se_As in zinc-blende GaAs", "Capture at the (0/-1) level of Cu_Ga in zinc-blende GaAs, alone and with a neighbouring defect", "Capture at the (0/-1) level of Se_As in zinc-blende GaAs, alone and with a neighbouring defect"], "method": "Every value is calculated by DFT, and not measured, in our plane-wave PAW DFT code. Each is under its method's name: the screened hybrid HSE06; DD-r²SCAN, which is r²SCAN with a share of 1/ε∞ = 0.086 of unscreened exact exchange; the middle-range hybrid HISS; or plain r²SCAN, whose gap is too narrow. The cell has 216 sites, on r²SCAN's lattice, with one mean-value k-point and smooth cutoffs centred on 360 eV (HSE06 and HISS) and 450 eV (DD-r²SCAN and r²SCAN). The defect's runs and the band edges take large frozen cores for As. Each charge's start came from a search of many sites, shapes and spins in r²SCAN and HSE06, on an earlier build. HSE06 relaxed those starts. To find two states that a downhill path joins, one charge's structure is then given the other charge and relaxed. Each method relaxed both states at those spins, and followed each along the line through the minima, with closed shells kept unpolarised. Lower electronic states were searched for at both minima's structures, and not at the other points. The points take a looser SCF tolerance than the default, which moved a test's energy by under 0.2 meV. Where the carrier leaves its orbital on the defect, the difference of the two curves is extended as a straight line. Levels have Kumagai and Oba's correction (Phys. Rev. B 89, 195205), and count from that method's own band edges. The ions beyond the cell are added, as a second vibration that a point charge displaces, to the relaxation energies, Huang–Rhys factors, light, barriers and cross-sections. Cross-sections follow Alkauskas, Yan and Van de Walle (Phys. Rev. B 90, 075202), on each method's anharmonic curves. All take HSE06's electron–phonon coupling with the bands within 26 meV of the edge, uncorrected for the cell's charge, and a point charge's Sommerfeld factor at HSE06's harmonic mean mass. That analysis is by our own code. There is no spin–orbit coupling, dispersion term, vibrational entropy or narrowing of the gap by vibrations.", "lab_check": {"result": "This kind missed most of the marks that were set before it was compared with measurements. Only its levels passed. The figures are HSE06's, mostly for Si, Ge and GaN, and no gate oxide or silicon nitride was checked.", "levels": "Passed in HSE06 and DD-r²SCAN, and missed in the other two. 55 of 57 were found, and missed by 0.13 eV on average (10% of the gap), and by up to 0.67. DD-r²SCAN's missed by 0.13, HISS's by 0.18 and r²SCAN's by 0.28. Differences within a host missed by 0.14 eV, which is 90% of their mean size, though those over 0.2 eV had the right sign in 93% of pairs. The only three in oxides (Ga₂O₃ and ZnO) were all about 0.4 eV too shallow (34 to 71% of their depth). HSE06's gaps of GaN and AlN are 8% too narrow, and the other hybrids' 5 to 16% too wide. Oxides' gaps may be further off.", "relaxation_energies": "Missed. 20 were too large by 0.17 eV on average (53% of the measured mean), as an offset and not a factor, and the other hybrids' were larger still. In GaN about 0.07 eV of that comes from how the measured ones are defined. Changes within a host were good to 28%, and those over 0.1 eV had the right sign in 96% of pairs. Ten phonon energies were 37% too low, largely as they leave out the ions beyond the cell.", "light": "Missed. All 16 energies were too low, by 0.45 eV on average (17%; DD-r²SCAN's missed by 12% and HISS's by 11%) and by up to 1.3 in ZnO, though changes over 0.2 eV within a host all had the right sign. Ten widths in GaN were within 11% on average, but their order was unreliable.", "cross_sections": "Missed badly. 30 of 44 got a value. The 16 that release under three times their relaxation energy were off by a median factor of 10, and by up to 10⁵. The other 14 were off by a median factor of about 6,000, and by up to 10¹⁰ or more, nearly all too low, as were all 7 at attractive centres.", "barriers": "Missed. The cross-sections' own had a value for only 11, which missed by 0.02 eV on average, or as much as their size. Of the 16 classical barriers on the curves, 8 were under 0.1 eV, and the rest were 0.12 to 2.3 eV. So a high barrier or a small cross-section here doesn't show that the real capture is slow."}, "known_error": "A random sample, of 69 levels of 25 defects, was repeated in HSE06 in a cell about twice as large, at one k-point. In gaps over 2 eV the levels moved by 0.3% of the gap on average, the relaxation energies by 1.5% of their mean and the barriers by 5% of theirs. In narrower gaps those were 1.3%, 7% and 27%, the last mostly in a few cases. Cross-sections typically moved under twofold, but at worst by over 10⁵ (in Ge). By the later, fuller set of those repeats, about one in nine distances between the minima, and one in seven Huang–Rhys factors, moved by 10% or more. Searching 26 crossings in all coordinates changed their barriers by about 20% of their mean, and lowered 5 by over 0.1 eV. In a small cell, VASP's HSE06 repeated 172 sums of the two relaxation energies to 0.3% of their mean in the wider gaps, and to 0.5% in the narrower. In one more it ended in another electronic state, and was 55% higher. A barrier that rests on an extended curve is rough. Searching 61 defects again, with three times the random moves, found a lower state at 7 of their 183 stable charges (4%).", "definitions": "Q is the mass-weighted distance along the straight line from the higher charge's minimum (x = 0) to the lower's (x = 1). A charge's relaxation energy is its energy at the other's structure above its own minimum. Its phonon energy is from the cell's curvature along Q about that minimum, and its Huang–Rhys factor counts the phonons in its relaxation. A barrier on the curves is the least classical energy at which the two states meet, with the carrier at its band's edge. Tunnelling or a crossing off the line can make a real activation energy far lower, and a repulsive centre's field adds to it. Marcus's is (released − λ)²/4λ, for the mean relaxation energy λ, where the two are within twofold. A capture is inverted if it releases more than the final charge's relaxation energy. Light's energies are vertical ones, between the level and that band's edge. They're given where they lie in the gap and both charges keep the carrier on the defect, and don't show that it glows. A width is at half height, for a Gaussian. It takes one vibration along the line for all those in the cell, and so is narrower than they would give wherever soft and stiff ones both take part. A cross-section is for direct capture by many phonons alone, into one final structure, and is the coefficient over √(3kT/m), with the density-of-states mass. It leaves out capture through excited or hydrogen-like states, other vibrations, Auger capture and light, so a real one can be far larger. The carrier is taken to be in its band, though many oxides trap holes by themselves. A host's atom between the sites, with an empty site beside it, has sometimes just swung aside by about 1 Å, with its bonds whole. A small v is a vacancy.", "notes_with_values_in_HSE06_unless_they_name_another_method": ["Some of these results are doubtful; see the notes after them."], "band_gap_eV": {"HSE06": 1.35, "DD-r²SCAN": 1.35, "HISS": 1.72, "r²SCAN": 0.96}, "level_above_valence_band_eV": {"HSE06": 0.27, "DD-r²SCAN": 0.33, "HISS": 0.32, "r²SCAN": 0.21}, "distance_between_the_minima_u½Å": {"HSE06": 1.99, "DD-r²SCAN": 1.78, "HISS": 2.08, "r²SCAN": 1.51}, "longest_move_of_an_atom_Å": {"HSE06": 0.07, "DD-r²SCAN": 0.06, "HISS": 0.08, "r²SCAN": 0.05}, "part_of_each_relaxation_energy_from_ions_beyond_the_cell_eV": 0.01, "states": [{"charge": 0, "net_spin_μB": 1, "structure_in_HSE06": "One Cu lies on a 4-fold site of Ga, with 3 As at 2.36 to 2.39 Å and 1 Se at 2.49 Å. One Se lies on a 4-fold site of As, with 1 Cu at 2.49 Å and 3 Ga at 2.50 to 2.51 Å. Those two atoms are 2.49 Å apart.", "relaxation_energy_eV": {"HSE06": 0.09, "DD-r²SCAN": 0.08, "HISS": 0.12, "r²SCAN": 0.06}, "phonon_energy_meV": {"HSE06": 13, "DD-r²SCAN": 13, "HISS": 14, "r²SCAN": 13}, "Huang_Rhys_factor": {"HSE06": 6.3, "DD-r²SCAN": 5.3, "HISS": 7.5, "r²SCAN": 3.9}}, {"charge": -1, "net_spin_μB": 0, "structure_in_HSE06": "One Cu lies on a 4-fold site of Ga, with 3 As at 2.36 Å and 1 Se at 2.47 Å. One Se lies on a 4-fold site of As, with 1 Cu at 2.47 Å and 3 Ga at 2.50 Å. Those two atoms are 2.47 Å apart.", "relaxation_energy_eV": {"HSE06": 0.11, "DD-r²SCAN": 0.09, "HISS": 0.13, "r²SCAN": 0.07}, "phonon_energy_meV": {"HSE06": 14, "DD-r²SCAN": 15, "HISS": 15, "r²SCAN": 14}, "Huang_Rhys_factor": {"HSE06": 7.0, "DD-r²SCAN": 5.9, "HISS": 8.1, "r²SCAN": 4.3}}], "electron_capture": {"reaction": "Cu_Ga–Se_As(0) + e⁻ → Cu_Ga–Se_As(-1)", "centre": "neutral", "energy_released_eV": {"HSE06": 1.09, "DD-r²SCAN": 1.01, "HISS": 1.4, "r²SCAN": 0.74}, "barrier_on_the_curves_eV": {"HSE06": 1.77, "DD-r²SCAN": 1.72, "HISS": "over 2.5", "r²SCAN": 1.1}, "Marcus's_barrier_eV": {"HSE06": 2.46, "DD-r²SCAN": 2.45, "HISS": "over 2.5", "r²SCAN": 1.75}, "emitted_light_eV": {"HSE06": 0.98, "DD-r²SCAN": 0.92, "HISS": 1.27, "r²SCAN": 0.67}, "its_width_at_0_K_eV": {"HSE06": 0.1, "DD-r²SCAN": 0.1, "HISS": 0.11, "r²SCAN": 0.09}, "absorbed_light_that_frees_the_carrier_eV": {"HSE06": 1.18, "DD-r²SCAN": 1.09, "HISS": 1.51, "r²SCAN": 0.8}, "doubts_on_the_cross_section": "In HSE06 the capture releases over three times its relaxation energy, where one vibration gives far too little, and other routes usually take over. The coupling along the line is very weak, as it is where symmetry forbids it, so other vibrations, or a band just past the edge, may carry the capture.", "direct_multiphonon_cross_section_at_300_K_cm²": {"HSE06": "under 1e-24", "DD-r²SCAN": "under 1e-24", "HISS": "under 1e-24", "r²SCAN": "under 1e-24"}, "in_HSE06": {"coupling_eV_per_u½Å": 0.0001, "coupling_taken_at": "Cu_Ga–Se_As(-1)", "Sommerfeld_factor_at_300_K": 1.0}}, "hole_capture": {"reaction": "Cu_Ga–Se_As(-1) + h⁺ → Cu_Ga–Se_As(0)", "centre": "attractive", "energy_released_eV": {"HSE06": 0.27, "DD-r²SCAN": 0.33, "HISS": 0.32, "r²SCAN": 0.21}, "barrier_rests_on_an_extended_curve_in": "HSE06, DD-r²SCAN, HISS and r²SCAN", "barrier_on_the_curves_eV": {"HSE06": 0.1, "DD-r²SCAN": 0.24, "HISS": 0.11, "r²SCAN": 0.11}, "Marcus's_barrier_eV": {"HSE06": 0.07, "DD-r²SCAN": 0.17, "HISS": 0.08, "r²SCAN": 0.08}, "emitted_light_eV": {"HSE06": 0.17, "DD-r²SCAN": 0.25, "HISS": 0.21, "r²SCAN": 0.15}, "its_width_at_0_K_eV": {"HSE06": 0.09, "DD-r²SCAN": 0.08, "HISS": 0.1, "r²SCAN": 0.08}, "absorbed_light_that_frees_the_carrier_eV": {"HSE06": 0.37, "DD-r²SCAN": 0.43, "HISS": 0.45, "r²SCAN": 0.29}, "direct_multiphonon_cross_section_at_300_K_cm²": {"HSE06": 2.2e-14, "DD-r²SCAN": 6.8e-16, "HISS": 1.6e-14, "r²SCAN": 1.5e-14}, "its_range_among_the_hybrids_in_decades": 1.5, "in_HSE06": {"coupling_eV_per_u½Å": 0.025, "coupling_taken_at": "Cu_Ga–Se_As(0)", "Sommerfeld_factor_at_300_K": 4.5, "coefficient_at_300_K_cm³_per_s": 3.4e-07, "cross_section_cm²": {"150 K": 8.4e-15, "450 K": 3.5e-14}, "its_activation_energy_near_300_K_eV": 0.04}}, "agreement_between_methods": {"the_level_lies": {"in the gap's lower half": "HSE06, DD-r²SCAN, HISS and r²SCAN"}, "the_lower_barrier_on_the_curves_is": {"the hole's": "HSE06, DD-r²SCAN, HISS and r²SCAN"}, "the_electron's_capture_is": {"inverted": "HSE06, DD-r²SCAN, HISS and r²SCAN"}, "the_hole's_capture_is": {"inverted": "HSE06, DD-r²SCAN, HISS and r²SCAN"}, "range_of_λ_among_the_hybrids_as_percent_of_its_mean": 34}, "atoms_in_HSE06": {"orbital_that_takes_the_carrier": "By Löwdin's projections at x = 0.5 and one k-point, which can make like atoms differ, it has 17% on As3 (mostly p), 16% on As2 (mostly p) and 15% on Cu1 (mostly d), and 19% on the half of the atoms that is furthest from the defect.", "bonds_and_near_distances_that_change_most_Å_from_0_to_-1": ["Ga4–As2 2.462 → 2.413", "Ga5–As3 2.462 → 2.413", "As3–Cu1 2.385 → 2.364", "Ga5–As5 2.478 → 2.458", "Ga4–As4 2.478 → 2.458", "As5–Ga6 2.464 → 2.444"], "columns": "atom | place at x = 0, in Å from the defect's middle | move to x = 1, in Å | moments at x = 0 and 1, in μB | Bader charges likewise", "nearest_atoms": ["Cu1 | -0.72 0.72 0.71 | 0.01 -0.01 0.02 | 0.21 0.00 | 0.28 0.22", "Se1 | 0.72 -0.72 -0.71 | -0.01 0.01 0.00 | 0.01 0.00 | -0.81 -0.80", "As1 | -2.08 2.09 -0.66 | 0.01 -0.02 0.01 | 0.02 0.00 | -0.75 -0.72", "As2 | -2.05 -0.64 2.15 | -0.03 -0.02 -0.06 | 0.15 0.00 | -0.68 -0.72", "As3 | 0.64 2.05 2.14 | 0.02 0.02 -0.06 | 0.15 0.00 | -0.67 -0.72", "Ga1 | 2.17 -2.17 0.74 | -0.01 0.01 0.00 | 0.00 0.00 | 0.88 0.88", "Ga2 | 2.16 0.73 -2.16 | -0.01 0.00 0.02 | 0.00 0.00 | 0.87 0.87", "Ga3 | -0.72 -2.16 -2.16 | 0.00 0.01 0.02 | 0.00 0.00 | 0.87 0.87", "Ga4 | -3.50 -2.06 0.74 | -0.03 -0.03 0.04 | 0.03 0.00 | 0.80 0.80", "Ga5 | 2.06 3.50 0.74 | 0.03 0.03 0.05 | 0.03 0.00 | 0.80 0.80", "As4 | -4.93 -3.52 2.13 | -0.04 -0.03 0.00 | 0.04 0.00 | -0.80 -0.82", "As5 | 3.52 4.93 2.13 | 0.04 0.03 0.01 | 0.04 0.00 | -0.80 -0.82", "Ga6 | 4.95 6.36 0.72 | 0.02 0.02 0.01 | 0.01 0.00 | 0.81 0.81"]}, "curves_in_HSE06": {"columns": "x | Q in u½Å | the cell's energy in eV above its own minimum, of Cu_Ga–Se_As(0) | of Cu_Ga–Se_As(-1). Brackets mark a point that the curve leaves out, as one charge's electrons are changing their state there or before it, and a dash one that wasn't obtained.", "points": ["-5.69 | -11.32 | 2.581 | 3.795", "-4.13 | -8.21 | 1.389 | 2.297", "-2.69 | -5.36 | 0.599 | 1.221", "-1.33 | -2.65 | 0.146 | 0.495", "0.00 | 0.00 | 0.000 | 0.092", "0.25 | 0.50 | 0.005 | 0.052", "0.50 | 1.00 | 0.020 | 0.023", "0.75 | 1.49 | 0.043 | 0.006", "1.00 | 1.99 | 0.076 | 0.000", "2.23 | 4.45 | (0.343) | 0.140", "3.55 | 7.07 | (0.826) | 0.597", "4.92 | 9.79 | – | 1.392", "6.39 | 12.72 | – | 2.585"]}, "host_crystal": {"primitive_cell_Å": ["2.8340 -2.8341 0.0000", "-2.8340 0.0000 -2.8340", "2.8340 2.8341 0.0000"], "supercell_matrix": [[3, 6, 3], [3, 0, 3], [3, 0, -3]], "nearest_image_Å": 17, "means_over_directions_in_r²SCAN": {"optical_permittivity": 11.67, "static_permittivity": 13.6, "mean_longitudinal_optical_phonon_meV": 36}, "masses_of_one_band_and_valley_in_HSE06": {"electron": {"density_of_states": 0.061, "harmonic_mean": 0.061}, "hole": {"density_of_states": 0.58, "harmonic_mean": 0.13}}}, "notes_on_the_results": {"notes_with_values_in_HSE06_unless_they_name_another_method": ["In r²SCAN part of the carrier's orbital lies far from the defect's middle, so its values may depend on the cell's size.", "In this host bonds that should be equal can come out slightly unequal. "]}, "run_times": ["HSE06 relaxation and search for lower electronic states in our DFT code, 3 runs (216 atoms): 42 to 45 s each on one H100.", "HSE06 in our DFT code: both charges' relaxations, the points of both curves, and the searches for lower electronic states (216 atoms): 344 s on one H100.", "HSE06 relaxation of the perfect supercell, and band edges in the primitive cell, in our DFT code (216 atoms): 17 s on one H200.", "HSE06 electron–phonon couplings with the band edges in our DFT code (216 atoms): 261 s on one H100.", "DD-r²SCAN in our DFT code: both charges' relaxations, the points of both curves, and the searches for lower electronic states (216 atoms): 488 s on one H100.", "DD-r²SCAN relaxation of the perfect supercell, and band edges in the primitive cell, in our DFT code (216 atoms): 23 s on one H100.", "HISS in our DFT code: both charges' relaxations, the points of both curves, and the searches for lower electronic states (216 atoms): 486 s on one H100.", "HISS relaxation of the perfect supercell, and band edges in the primitive cell, in our DFT code (216 atoms): 28 s on one H200.", "r²SCAN in our DFT code: both charges' relaxations, the points of both curves, and the searches for lower electronic states (216 atoms): 2,710 s on 32 vCPUs (Intel Xeon 6975P-C).", "r²SCAN relaxation of the perfect supercell, and band edges in the primitive cell, in our DFT code (216 atoms): 41 s on 32 vCPUs (AMD EPYC)."]}